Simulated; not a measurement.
{"formula": "Zn3Se2S", "space_group": "Cc", "property": "point defect", "of": {"defect": "Se vacancy", "site": ["Se", "4a", 0.3826, 0.2521, 0.6334]}, "method": {"name": "HSE06 supercell at one k-point, with the atoms held where r²SCAN left them after a search in PBEsol, and corrected for its size", "program": "VASP 6.6.1, with our DFT code for the band gap and the permittivities, and pydefect 0.10.1 for the correction", "known_error": "Seven anion vacancies' levels were 0.5 eV from measured ones on average."}, "notes": ["The remaining notes are on the crystal's structure and ground state.", "The gap in r²SCAN is typically 20 to 30% too narrow, by our tests."], "caution": "Some of these results are doubtful; see the notes after them.", "structure": {"cell": {"a": 6.825, "b": 11.823, "c": 6.822, "beta": 109.44}, "sites": [["Zn", "4a", 0, 0.0775, 0], ["Zn", "4a", 0.0034, 0.2432, 0.513], ["Zn", "4a", 0.0186, 0.4165, 0.0135], ["Se", "4a", 0.3817, 0.084, 0.1335], ["Se", "4a", 0.3826, 0.2521, 0.6334], ["S", "4a", 0.3823, 0.4187, 0.1342]], "relaxed_in": "r²SCAN", "starting_structure": "a calculated one from the Alexandria database"}, "values": {"host_band_gap_eV": 2.67, "stable_charges": [2, 0], "further_charges_may_be_stable": true, "transition_levels": [{"charges": "+2/0", "above_valence_band_eV": 1.49, "below_conduction_band_eV": 1.19}]}, "ground_state": {"method": "r²SCAN", "program": "our DFT code", "energy_above_hull_meV_per_atom": 5, "magnetic_order": "none"}, "notes_on_the_results": {"notes": ["Charges from +2 to 0 were calculated, in a supercell of 48 atoms whose images lie 10.4 Å apart. There, at one mean-value k-point, away from Γ, VASP relaxed eight defect structures with PBEsol, and then, with r²SCAN, the best at each charge that the defect held. A relaxation stops, often at its first step in the second functional, once it is predicted to gain under 4 meV more in the first or 8 meV in the second, and that gain is counted. One that runs out of steps may have up to 50 meV left. The size correction (after Kumagai and Oba) uses a static permittivity of 9.2. Of two sites it is on the one that is lowest at a charge of +2, by 0.00 eV in PBEsol. Its other charges were started only there, and on another site its levels may differ.", "VASP then ran HSE06 on three of the defect's structures and on the perfect cell, with the atoms held. Those are the states that were stable in r²SCAN or might become so, and the hybrid hasn't tested any other charge. The valence-band top is the perfect cell's highest level, moved by r²SCAN's step from its k-point to the true top, and the gap of 2.7 eV is HSE06's by our DFT code.", "As the Fermi level rises through the gap, the defect's charge seems to go from +2 to 0. (+2/0) lies 1.49 eV above the valence-band top and 1.19 eV below the conduction-band bottom. It takes more than one electron at once (negative U), and there the charge +1 lies 0.43 eV higher. No negative state was found to be stable in the gap.", "Counting from the valence-band top, the study from r²SCAN's energies, in the same gap, has (+2/0) at 1.42 eV.", "At a charge of +2, its 4 nearest Zn (at first 2.45 Å away) move about 0.55 Å outwards. At a charge of 0, its 4 nearest Zn (at first 2.45 Å away) move by up to 0.4 Å outwards and 0.7 Å inwards.", "No run was made at a negative charge, since the search stops where PBEsol shows no level of the defect's own for more electrons, so such a state isn't ruled out.", "The study in r²SCAN has these doubts, which the hybrid hasn't tested. With the Fermi level at the conduction-band bottom, S on Se's site and a distant vacancy of S together cost 0.6 eV less, so there this vacancy may turn into such a pair. A separate search, for the crystal's doping limits, found this defect lower, with a formation energy at the valence-band top of 4.71 eV at a charge of −1 and 6.91 eV at −2, though perhaps on another site. So a stable charge or a level may be missing or wrong here.", "HSE06 often makes so wide a gap too narrow, by a few tenths of an eV or, in the widest, by over 2 eV, so levels may lie further from one edge or both than is given, and one just inside the true gap may be missed."]}, "run_times": {"this_property": ["Our DFT code, r²SCAN single point (12 atoms, 36 k-points): 8 s on 4 vCPUs (AMD EPYC 9R45).", "Our DFT code, HSE06 single point with band energies (12 atoms, 36 k-points, bands at 1 k-point): 87 s on 16 vCPUs (AMD EPYC).", "Our DFT code, r²SCAN single point with band energies (12 atoms, 80 k-points, bands at 4 k-points): 19 s on 4 vCPUs (Intel Xeon).", "Our DFT code, r²SCAN DFPT Γ-point phonons, permittivity and Born charges with their ground state (12 atoms, 4×4×4 k-mesh, 6×6×6 k-mesh for the density and further k-points of its own for the field's response): 2.6 min on 16 vCPUs (AMD EPYC).", "pydefect, finite-size charge corrections, 9 runs: 2 s each on 4 vCPUs, summing to 18 s.", "Its runs, timed or not, include those on the perfect crystal, and the semilocal search for the defect's structures."]}}